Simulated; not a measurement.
{"formula": "NiSb2O4", "space_group": "P4_2/mbc", "property": "Raman spectrum", "method": {"name": "harmonic modes at Γ, from force constants by displacements in r²SCAN+U, and Raman tensors by perturbation theory in PBEsol, with Placzek's formula for a powder's areas at 532 nm and 300 K, off resonance", "program": "The DFT code, with our own scripts for the modes, their symmetries and their areas", "known_error": "In our tests on 11 magnets with a gap, ten of them with a U, half of 62 measured Raman lines were met within 1.2%, and nine in ten within 3.8%."}, "notes": ["Strongest means of largest area. Widths aren't calculated, and a narrow line may stand taller.", "At third order the DFT code takes a magnet only in a GGA without a U, whose gap is usually far too narrow, and the response may then be several times too large. So the lines' areas, the permittivity and any longitudinal frequency are unsettled, and nothing that rests on them counts as a value.", "Only a few kinds of bond are examined in naming a mode's motion, so it may also stretch others.", "Scattering by magnons is left out.", "The values leave out spin–orbit coupling.", "The remaining notes are on the crystal's structure and ground state.", "In our tests on oxides of divalent Mn or Ni, the gap in r²SCAN with a U was mostly too narrow, by up to 1.8 eV.", "r²SCAN+U can choose the wrong magnetic order, or give one to a crystal that really has none."], "caution": "Some of these results are doubtful; see the notes after them.", "values": {"lines_allowed_by_symmetry": 26, "strongest_line_cm-1": null, "strongest_line_percent_of_area": null, "strongest_line_efficiency_1e-9_per_cm_per_sr": null, "total_efficiency_1e-9_per_cm_per_sr": null, "lines": [{"frequency_cm-1": 53, "symmetry": "Eg", "area_percent_of_strongest": null, "kinetic_energy_and_motion": "Sb 87%"}, {"frequency_cm-1": 65, "symmetry": "B1g", "area_percent_of_strongest": null, "kinetic_energy_and_motion": "Sb 79%, O 21%"}, {"frequency_cm-1": 114, "symmetry": "A1g", "area_percent_of_strongest": null, "kinetic_energy_and_motion": "Sb 89%"}, {"frequency_cm-1": 126, "symmetry": "B1g", "area_percent_of_strongest": null, "kinetic_energy_and_motion": "Sb 94%"}, {"frequency_cm-1": 126, "symmetry": "Eg", "area_percent_of_strongest": null, "kinetic_energy_and_motion": "O 71%, Sb 16%"}, {"frequency_cm-1": 134, "symmetry": "B2g", "area_percent_of_strongest": null, "kinetic_energy_and_motion": "Sb 87%"}, {"frequency_cm-1": 153, "symmetry": "Eg", "area_percent_of_strongest": null, "kinetic_energy_and_motion": "Sb 40%, Ni 33%, O 27%"}, {"frequency_cm-1": 175, "symmetry": "A1g", "area_percent_of_strongest": null, "kinetic_energy_and_motion": "Sb 75%, O 25%"}, {"frequency_cm-1": 183, "symmetry": "B2g", "area_percent_of_strongest": null, "kinetic_energy_and_motion": "Sb 85%, O 15%"}, {"frequency_cm-1": 211, "symmetry": "Eg", "area_percent_of_strongest": null, "kinetic_energy_and_motion": "Ni 85%"}, {"frequency_cm-1": 237, "symmetry": "Eg", "area_percent_of_strongest": null, "kinetic_energy_and_motion": "Ni 59%, Sb 39%"}, {"frequency_cm-1": 242, "symmetry": "B1g", "area_percent_of_strongest": null, "kinetic_energy_and_motion": "Ni 56%, O 42%"}, {"frequency_cm-1": 253, "symmetry": "B1g", "area_percent_of_strongest": null, "kinetic_energy_and_motion": "O 91%"}, {"frequency_cm-1": 305, "symmetry": "A1g", "area_percent_of_strongest": null, "kinetic_energy_and_motion": "O 79%, Sb 21%"}, {"frequency_cm-1": 325, "symmetry": "Eg", "area_percent_of_strongest": null, "kinetic_energy_and_motion": "O 99%; stretches Ni–O"}, {"frequency_cm-1": 344, "symmetry": "B1g", "area_percent_of_strongest": null, "kinetic_energy_and_motion": "O 52%, Ni 39%; stretches Ni–O"}, {"frequency_cm-1": 368, "symmetry": "B2g", "area_percent_of_strongest": null, "kinetic_energy_and_motion": "O 86%"}, {"frequency_cm-1": 411, "symmetry": "Eg", "area_percent_of_strongest": null, "kinetic_energy_and_motion": "O 88%; stretches Ni–O"}, {"frequency_cm-1": 473, "symmetry": "A1g", "area_percent_of_strongest": null, "kinetic_energy_and_motion": "O 91%; stretches Ni–O and Sb–O"}, {"frequency_cm-1": 486, "symmetry": "Eg", "area_percent_of_strongest": null, "kinetic_energy_and_motion": "O 96%; stretches Ni–O"}, {"frequency_cm-1": 532, "symmetry": "B2g", "area_percent_of_strongest": null, "kinetic_energy_and_motion": "O 93%; stretches Ni–O and Sb–O"}, {"frequency_cm-1": 574, "symmetry": "Eg", "area_percent_of_strongest": null, "kinetic_energy_and_motion": "O 93%; stretches Sb–O"}, {"frequency_cm-1": 625, "symmetry": "B1g", "area_percent_of_strongest": null, "kinetic_energy_and_motion": "O 95%; stretches Sb–O"}, {"frequency_cm-1": 676, "symmetry": "A1g", "area_percent_of_strongest": null, "kinetic_energy_and_motion": "O 95%; stretches Sb–O and Ni–O"}, {"frequency_cm-1": 692, "symmetry": "B1g", "area_percent_of_strongest": null, "kinetic_energy_and_motion": "O 94%; stretches Sb–O"}, {"frequency_cm-1": 718, "symmetry": "B2g", "area_percent_of_strongest": null, "kinetic_energy_and_motion": "O 92%; stretches Sb–O"}], "optical_modes_by_where_symmetry_allows_them": {"Raman": "5A1g + 7B1g + 5B2g + 9Eg", "infrared": "4A2u + 12Eu", "neither Raman nor infrared": "3A1u + 7A2g + 5B1u + 3B2u"}, "mean_electronic_permittivity_in_PBEsol": null}, "structure": {"cell": {"a": 8.436, "c": 5.948}, "sites": [["Ni", "4d", 0, 0.5, 0.25], ["Sb", "8h", 0.1645, 0.1725, 0], ["O", "8g", 0.1767, 0.6767, 0.25], ["O", "8h", 0.1367, 0.4011, 0]], "relaxed_in": "r²SCAN+U (U = 2.4 eV on Ni)", "starting_structure": "a measured one from the Crystallography Open Database"}, "ground_state": {"method": "r²SCAN+U", "program": "dft", "energy_above_hull_meV_per_atom": 0, "magnetic_order": "antiferromagnetic"}, "notes_on_the_results": {"notes": ["By the unsettled areas, the line of largest area, at 676 cm⁻¹ and of symmetry A1g, has an efficiency of 6754 × 10⁻⁹ per cm and steradian, and 58% of the area of all the lines. Together, they have 11549 × 10⁻⁹ per cm and steradian.", "In the vibration at 676 cm⁻¹, with the largest move of an atom taken as 0.1 Å, the first-order changes of length include +0.02 to +0.10 Å for Sb–O (1.94 to 2.00 Å long, and changing most at 1.94) and −0.06 to −0.04 Å for Ni–O (2.06 to 2.11 Å long, and changing most at 2.06).", "For the three strongest lines by the unsettled areas, the sites with at least 15% of the kinetic energy are: O2 (84%) in the A1g line at 676 cm⁻¹; Sb (75%) and O2 (20%) in the A1g line at 175 cm⁻¹; O2 (90%) in the B2g line at 718 cm⁻¹. An element's sites are numbered in the structure's order.", "With a least direct gap of only 0.95 eV in PBEsol, the Raman strengths are rough, and in our test a gap of 1.2 eV gave ZnO the wrong strongest line. They grow fast as a gap narrows, so any error in the gap shows in them, and a laser of 2.33 eV that is near the real gap, or above it, gives other strengths, by resonance.", "A separate calculation of its harmonic spectrum, by frozen waves, found no imaginary mode at its own wavevectors."]}, "run_times": {"this_property": ["r²SCAN+U finite-difference Γ-point phonons with their ground state (28 atoms, 54 k-points, spin-polarised): 30 min on 16 vCPUs (AMD EPYC).", "PBEsol single point, 2 runs (28 atoms, spin-polarised): 31 s (24 k-points) and 52 s (175 k-points) on 4 vCPUs.", "PBEsol DFPT Raman tensors and χ⁽²⁾ with their ground state (28 atoms, 36 k-points, 288-point k-mesh for the field's response in a reduced basis, spin-polarised): 82 min on 32 vCPUs (AMD EPYC).", "PBEsol single point with band energies (28 atoms, 175 k-points, bands at 85 k-points, spin-polarised): 4 s on one H100 GPU.", "PBEsol single point with band energies (28 atoms, 175 k-points, bands at 45 k-points, spin-polarised): 78 s on 4 vCPUs (AMD EPYC 9R45).", "Together these used 52 vCPU-hours and 4 s of an H100."]}}